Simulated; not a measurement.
{"formula": "Eu2Mg3H10", "space_group": "C2/m", "property": "Mössbauer parameters", "of": {"nucleus": "151Eu"}, "method": {"name": "r²SCAN", "program": "dft", "known_error": "In our tests its isomer shifts missed 26 measured ones by 1.3 mm/s on average, of a range of 14."}, "notes": ["The parameters are for atoms at rest. Velocities are for the γ ray of 21.54 keV. The coupling is eQVzz, for the ground level's tabulated quadrupole moment Q of +903 mb (Stone, IAEA, INDC(NDS)-0833, 2021). A site's number counts its element's sites in the structure's order.", "The isomer shift is against EuF₃, from the density at the nucleus by a straight line that is fitted to the measured shifts of 26 sites. It spreads the shifts of Eu(II) about half as widely again as they are measured. For Eu(III) it has held only in oxides and a fluoride. Beside Cl and Br, r²SCAN left that ion partly divalent, and its shift 4 mm/s too low. We haven't compared this nucleus's calculated couplings with measured ones.", "Spin–orbit coupling is left out, which can move the gradients at and beside Eu. In our tests it moved some heavy elements' by next to nothing, and Bi's in Bi₂Se₃ by over half.", "The gradients are those of the magnetic state, whose order, uneven filling of the orbitals or slight distortion can give a site a gradient or an asymmetry that the structure's symmetry forbids.", "The remaining notes are on the crystal's structure and ground state.", "The measured crystal that matches it was made under high pressure, and may be only metastable at normal pressure.", "r²SCAN can make the volume of a compound of divalent Eu 5% too small.", "r²SCAN puts europium's filled 4f states too high, so the real gap may be much wider than r²SCAN's.", "r²SCAN can choose the wrong magnetic order, or give one to a crystal that really has none."], "values": {"sites": {"Eu1": {"isomer_shift_mm_per_s": -13.2, "quadrupole_coupling_mm_per_s": -12.58, "Vzz_1e21_V_per_m2": -10.0, "asymmetry": 0.19, "Vzz_axis": "at 41° to its shortest bond (to H)"}, "Eu2": {"isomer_shift_mm_per_s": -12.7, "quadrupole_coupling_mm_per_s": -2.63, "Vzz_1e21_V_per_m2": -2.1, "asymmetry": 0.23, "Vzz_axis": "at 59° to its shortest bond (to H)"}}, "mean_isomer_shift_mm_per_s": -12.9}, "structure": {"cell": {"a": 17.378, "b": 5.62, "c": 7.246, "beta": 110.93}, "sites": [["Eu", "4i", 0.1165, 0, 0.722], ["Eu", "4i", 0.2231, 0, 0.3186], ["Mg", "4g", 0, 0.2415, 0], ["Mg", "4i", 0.3245, 0, 0.9755], ["Mg", "4i", 0.4248, 0, 0.5524], ["H", "4e", 0.25, 0.25, 0], ["H", "4h", 0, 0.2642, 0.5], ["H", "4i", 0.0118, 0, 0.1919], ["H", "4i", 0.2597, 0, 0.702], ["H", "4i", 0.3638, 0, 0.2579], ["H", "4i", 0.4808, 0, 0.823], ["H", "8j", 0.1151, 0.2244, 0.0337], ["H", "8j", 0.1542, 0.2526, 0.4817]], "relaxed_in": "r²SCAN", "starting_structure": "a measured one, of the deuterated compound, from the Crystallography Open Database"}, "ground_state": {"method": "r²SCAN", "program": "dft", "energy_above_hull_meV_per_atom": 14, "magnetic_order": "ferromagnetic"}, "notes_on_the_results": {"notes": ["No hyperfine field is given, since in our tests at Eu and Gd its contact part was 3 to 8 times the whole measured field."]}, "run_times": {"this_property": ["r²SCAN single point with electric field gradients (30 atoms, 128 k-points, spin-polarised): 46 s on 16 vCPUs (AMD EPYC)."]}}